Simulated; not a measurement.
{"formula": "EuUO4", "space_group": "R-3m", "property": "relaxed structure and formation energy", "method": {"name": "r²SCAN", "program": "dft", "known_error": "On compounds of Pa to Cm in our tests, with or without rVV10, it missed over 50 measured formation enthalpies by 0.07 to 0.08 eV per atom and 147 volumes by 2.2% on average. Its competing phases and elements may have used any of our builds. Put on one zero, their energies agreed within 0.13 meV per atom in nine of ten, but about one magnetic run in fifty ended in another state."}, "notes": ["A learned potential took the relaxation's first steps, and DFT finished it. No distortion of lower symmetry was looked for, except any that an order of spins or orbitals brings, so the crystal may be unstable against one.", "The values with spin–orbit coupling rest on a further run, with no atom moved and the spins started along c. All the others leave it out. With Pa to Cm we haven't tested the coupling's effect on the formation energy against measurement, and it can differ much between functionals and between programs.", "The hull is built from a list of measured and predicted phases of these elements, in the same method. Most of those were relaxed by a learned potential and then loosely by DFT, which in a few left the potential's cell as it was.", "In our tests the cohesive energies of Th to Cm missed by up to 1 eV per atom.", "A label such as O1 counts that element's sites, in the structure's order.", "r²SCAN can make the volume of a compound of divalent Eu 5% too small. It also binds trivalent Eu too weakly, by about 0.6 eV for each Eu atom beyond its usual error, in our test against measurement.", "A partly filled 5f shell has several states in r²SCAN, and a calculation can end in one that is up to 0.1 eV per atom above the lowest, with another gap and another ranking of the magnetic orders.", "The moments on uranium are the spins alone, without the orbital moment, which opposes the spin and is usually as large or larger. The real moments on uranium, and their order, may be quite different, or they may vanish.", "Uranium has no stable isotope, so this crystal is radioactive.", "r²SCAN can give a metal moments that are too large, or that the real one lacks, and can choose the wrong order."], "caution": "Some of these results are doubtful; see the notes after them.", "values": {"formation_energy_eV_per_atom": -3.56, "energy_above_hull_meV_per_atom": 0, "cohesive_energy_eV_per_atom": 6.73, "band_gap_eV": 0.0, "states_at_fermi_level_per_eV_per_atom": 0.78, "unenhanced_sommerfeld_coefficient_mJ_per_K2_per_mol_of_atoms": 1.83, "density_g_per_cm3": 9.48, "volume_Å3_per_atom": 13.26, "magnetic_order": "ferromagnetic", "kind_of_order_is_decided_in_this_method": true, "net_moment_μB_per_formula_unit": 7.0, "formation_energy_with_spin_orbit_eV_per_atom": -3.597, "band_gap_with_spin_orbit_eV": 0.0, "states_at_fermi_level_with_spin_orbit_per_eV_per_atom": 0.82, "dimensions_of_bonding": 3, "is_polar": false, "nearest_neighbours_Å": {"U–O": 2.07, "Eu–O": 2.44}, "neighbours": {"Eu": "8 O (6 at 2.44 and 2 at 2.45 Å) [EuO₈ cube]", "U": "8 O (2 at 2.07 and 6 at 2.32 Å, the nearest two 180° apart) [UO₈ cube]", "O1": "3 U at 2.32 Å and 1 Eu at 2.45 Å", "O2": "1 U at 2.07 Å and 3 Eu at 2.44 Å"}, "shortest_distances_of_other_pairs_Å": {"Eu–U": 3.77, "Eu–Eu": 3.89, "U–U": 3.89}, "lowest_mixture_of_other_formulas": [{"formula": "Eu5U5O19", "space_group": "P1", "share_of_atoms": 0.489, "formation_energy_eV_per_atom": -3.6, "structure_is_by_analogy": true}, {"formula": "Eu3U2O10", "space_group": "C2/m", "share_of_atoms": 0.411, "formation_energy_eV_per_atom": -3.444, "structure_is_by_analogy": true}, {"formula": "U13O34", "space_group": "Amm2", "share_of_atoms": 0.099, "formation_energy_eV_per_atom": -3.469, "structure_is_from": "the Materials Project"}], "energy_above_that_mixture_meV_per_atom": -37}, "structure": {"cell": {"a": 3.894, "c": 18.17}, "sites": [["Eu", "3a", 0, 0, 0], ["U", "3b", 0, 0, 0.5], ["O", "6c", 0, 0, 0.1347], ["O", "6c", 0, 0, 0.3859]], "relaxed_in": "r²SCAN", "before_relaxation": {"source": "a calculated one from the Alexandria database", "space_group": "R-3m", "cell": {"a": 3.915, "c": 18.37}, "sites": [["Eu", "3a", 0, 0, 0], ["U", "3b", 0, 0, 0.5], ["O", "6c", 0, 0, 0.1365], ["O", "6c", 0, 0, 0.3883]]}}, "notes_on_the_results": {"notes": ["The states at the Fermi level are averaged over about 0.1 eV. Its bands overlap so little that this average may be what gives it most of them, so they and the Sommerfeld coefficient are only rough.", "Through its 8 O, Eu shares edges with 6 Eu and 6 U. Through its 8 O, U shares edges with 6 Eu and 6 U.", "The formation energy is relative to distorted bcc Eu (antiferromagnetic in r²SCAN), α-U and O₂ molecules.", "Another structure of this formula, one built by analogy with a form of EuPaO₄, in space group P4/mmm, lies 51 meV per atom above the crystal.", "The relaxed crystal is itself among the listed phases, one built by analogy with a form of SrUO₄.", "Its Eu has a moment of about 6 μB, which marks it as trivalent, or nearly so. The real trivalent ion has no moment in its ground state, since its orbital moment, which is left out here, cancels its spin. r²SCAN also puts its one empty majority-spin 4f level at or just above the Fermi level, which closes any real gap or makes it far too narrow.", "A distortion to a lower symmetry strains the crystal by up to 1.1% and shifts atoms by up to 0.02 Å, which is averaged out in the structure that is given. Before that averaging, U has 8 O (2 at 2.07, 2 at 2.29 and 4 at 2.34 Å).", "It has no gap, as the valence and conduction bands overlap, by at least 0.07 eV. r²SCAN puts europium's filled 4f states too high, which often closes a gap, and then makes its magnetic order unreliable. In that functional the crystal's electrons nearly fill whole bands, so the real one may well be a semiconductor. r²SCAN puts the filled 5f levels of uranium too high and the empty ones too low, which can close a gap, and then makes its magnetic order unreliable. Such salts are usually insulators, so the real crystal may well have a gap."]}, "run_times": {"relaxation_and_ground_state": ["The learned potential PET-OMat, first guess at the structure, which DFT may not use (6 atoms): 8 s on 4 vCPUs (AMD EPYC).", "r²SCAN single point, 8 runs (spin-polarised): from 32 s (6 atoms, 108 k-points) to 4.8 min (12 atoms, 196 k-points, light settings) on 4 vCPUs, summing to 11 min.", "r²SCAN relaxation, 7 runs (spin-polarised): from 53 s (12 atoms, 240 k-points, 7 steps) to 43 min (24 atoms, 400 k-points, 7 steps) on 16 vCPUs, summing to 74 min.", "r²SCAN relaxation (24 atoms, 140 k-points, spin-polarised, 23 steps): 1.9 h on 32 vCPUs (Intel Xeon).", "r²SCAN single point, 14 runs (spin-polarised): from 10 s (12 atoms, 196 k-points, light settings) to 2.0 min (24 atoms, 400 k-points) on 16 vCPUs, summing to 6.8 min.", "r²SCAN single point, 9 runs (6 atoms, spin-polarised, light settings): from 10 s (256 k-points) to 27 s (432 k-points) on 4 vCPUs, summing to 2.8 min.", "r²SCAN relaxation, with its SCF unconverged (24 atoms, 140 k-points, spin-polarised): 4.3 min on 16 vCPUs (AMD EPYC).", "r²SCAN single point with band energies, 2 runs (6 atoms, 1,183 k-points, spin-polarised): 17 s (bands at 727 k-points) and 20 s (bands at 34 k-points) on 16 vCPUs.", "r²SCAN single point with density of states (6 atoms, 256 k-points, 2,048-point k-mesh for the density of states, spin-polarised): 11 s on 16 vCPUs (Intel Xeon).", "r²SCAN+SOC single point with density of states (6 atoms, 256 k-points, 2,048-point k-mesh for the density of states): 46 s on 16 vCPUs (Intel Xeon).", "Together these used 84 vCPU-hours."]}}